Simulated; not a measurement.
{"material": "monolayer TiS₃ on VTe₂", "family": "contacts to monolayer semiconductors", "design": {"channel": "TiS3", "contact": "VTe2", "face": null}, "system": "monolayer TiS₃ on VTe₂", "channel": "TiS₃", "contact": "VTe₂", "contact_structure": "1T", "contact_face": "(0001)", "method": "One unstrained sheet on a slab of the contact, relaxed in r²SCAN+rVV10 by our DFT code, with 0.1 eV of Gaussian smearing, from a structure that the learned potential PET-MAD had chosen and relaxed. The free sheet's HSE06 band edges, with spin–orbit shifts from r²SCAN in VASP, are placed by the electrostatic potential at the sheet's innermost atoms. The values are the cells' weighted mean.", "check_against_measurements": {"summary": "Against published spectra of 18 monolayers on clean conductors (such as those of Bruix et al.), hole barriers were 0.20 eV off (root mean square, and 0.64 at worst), and the change from one channel to another 0.13 eV off, while three monolayer transistors' electron barriers (Xing et al. and Liu et al.) were 0.16 to 0.63 eV under the calculated ones. The change from one contact to another is much less sure: in those spectra it was 0.23 eV off, no better than predicting no change (0.20), and in devices, mostly of thicker flakes that were calculated as one sheet, it was 0.34 eV off against 0.42, a gain that rests on one laboratory's series, with only 5 of 14 large calculated changes measured at half their size or more. One more measured contact gave no result, as its relaxation didn't settle. A later comparison, with one spectrum each of MoSSe, WSSe, PtTe₂, phosphorene, arsenene and PbI₂ (such as that of Sakano et al.), was worse: their hole barriers were 0.38 eV off (0.73 for phosphorene), and a change of channel 0.41 eV, against 0.73 for predicting none. Beyond those, only the dichalcogenides of Mo and W, PtSe₂, InSe and GaSe were compared. The other properties, the metallic compounds and most of the other contacts weren't.", "properties": {"electron barrier": {"bar": "missed, with an error of 0.23 eV in a change of contact in spectra, against 0.20 for predicting no change, though it met the bar in devices and, over all the spectra, for a change of channel", "least_change_taken_as_resolved": "0.45 eV"}, "hole barrier": {"bar": "missed, with an error of 0.23 eV in a change of contact in spectra, against 0.20 for predicting no change, though it met the bar in devices and, over all the spectra, for a change of channel", "least_change_taken_as_resolved": "0.45 eV"}}, "failed": {"a barrier's change between two contacts, against spectra": "an error in a change of 0.23 eV, against a bar of 0.40 and 0.20 for predicting no change, though it beat that against devices"}}, "limits": "This is an ideal, clean and static contact to an undoped sheet, unlike a metal that is evaporated straight onto one. The free sheet's edges are moved rigidly, which leaves out the contact's screening of the gap and the mixing of their states. Barriers read from transistors can be far lower. Only pure Fe, Co and Ni have spin, and no charge density wave is looked for, though a contact's free top layer can relax into one. The sheet can shift one thin slab's work function by up to about 0.3 eV.", "definitions": "The electron barrier is the sheet's conduction edge less the Fermi level, and the hole barrier the Fermi level less its valence edge. The spacing is between the two facing planes of atoms. The work of separation parts the two without letting either relax.", "free_sheet": {"structure": "ZrSe₃ type", "lattice_A": [3.401, 5.006], "ionisation_energy_eV": 5.817, "electron_affinity_eV": 4.702}, "values": {"electron_barrier_eV": 0.383, "hole_barrier_eV": 0.732, "work_function_of_slab_underside_eV": 4.811, "vacuum_level_change_on_adding_sheet_eV": 0.276, "rigid_work_of_separation_J_per_m2": 0.304, "spacing_between_outer_planes_A": 3.534}, "cells": [{"contact_thickness": "2 layers", "contact_strains": [0.0166, -0.0346], "area_A2": 153.23, "weight": 0.507, "values": {"electron_barrier_eV": 0.369, "hole_barrier_eV": 0.746, "work_function_of_slab_underside_eV": 4.774, "vacuum_level_change_on_adding_sheet_eV": 0.302, "rigid_work_of_separation_J_per_m2": 0.309, "spacing_between_outer_planes_A": 3.532}, "largest_force_eV_per_A": 0.028, "structure_from_learned_potential": {"cell_A": [[3.401, 5.006, 0.0], [-20.406, 15.018, 0.0], [0.0, 0.0, 33.799]], "symbols": ["Ti", "Ti", "S", "S", "S", "S", "S", "S", "Ti", "Ti", "S", "S", "S", "S", "S", "S", "Ti", "Ti", "S", "S", "S", "S", "S", "S", "Ti", "Ti", "S", "S", "S", "S", "S", "S", "Ti", "Ti", "S", "S", "S", "S", "S", "S", "Ti", "Ti", "S", "S", "S", "S", "S", "S", "Ti", "Ti", "S", "S", "S", "S", "S", "S", "Ti", "Ti", "S", "S", "S", "S", "S", "S", "Ti", "Ti", "S", "S", "S", "S", "S", "S", "Te", "Te", "Te", "Te", "Te", "Te", "Te", "Te", "Te", "Te", "Te", "Te", "Te", "Te", "V", "V", "V", "V", "V", "V", "V", "V", "V", "V", "V", "V", "V", "V", "Te", "Te", "Te", "Te", "Te", "Te", "Te", "Te", "Te", "Te", "Te", "Te", "Te", "Te", "Te", "Te", "Te", "Te", "Te", "Te", "Te", "Te", "Te", "Te", "Te", "Te", "Te", "Te", "V", "V", "V", "V", "V", "V", "V", "V", "V", "V", "V", "V", "V", "V", "Te", "Te", "Te", "Te", "Te", "Te", "Te", "Te", "Te", "Te", "Te", "Te", "Te", "Te"], "positions_A": [[-14.764, 19.813, 25.295], [-13.068, 22.316, 22.622], [-14.773, 21.293, 21.13], [-13.068, 20.826, 26.797], [-14.771, 23.33, 21.106], [-13.063, 23.8, 26.793], [-14.764, 22.317, 24.384], [-13.063, 19.814, 23.528], [-11.359, 14.81, 25.3], [-9.659, 17.319, 22.627], [-11.355, 16.293, 21.134], [-9.659, 15.824, 26.799], [-11.381, 18.33, 21.128], [-9.66, 18.795, 26.797], [-11.361, 17.312, 24.387], [-9.655, 14.813, 23.533], [-11.362, 19.813, 25.298], [-9.667, 22.317, 22.627], [-11.363, 21.302, 21.104], [-9.664, 20.827, 26.799], [-11.379, 23.34, 21.131], [-9.663, 23.799, 26.795], [-11.365, 22.314, 24.385], [-9.66, 19.816, 23.53], [-7.952, 14.813, 25.3], [-6.253, 17.319, 22.626], [-7.95, 16.296, 21.126], [-6.253, 15.826, 26.8], [-7.963, 18.334, 21.114], [-6.254, 18.797, 26.797], [-7.954, 17.315, 24.385], [-6.248, 14.817, 23.531], [-4.547, 9.81, 25.296], [-2.845, 12.322, 22.625], [-4.528, 11.293, 21.134], [-2.849, 10.82, 26.797], [-4.554, 13.33, 21.112], [-2.845, 13.795, 26.796], [-4.544, 12.314, 24.387], [-2.845, 9.812, 23.526], [-4.548, 14.815, 25.3], [-2.845, 17.322, 22.628], [-4.535, 16.31, 21.109], [-2.848, 15.827, 26.799], [-4.553, 18.348, 21.146], [-2.848, 18.8, 26.797], [-4.549, 17.316, 24.387], [-2.847, 14.819, 23.529], [-1.148, 9.808, 25.295], [0.552, 12.316, 22.621], [-1.144, 11.301, 21.112], [0.549, 10.819, 26.795], [-1.145, 13.339, 21.123], [0.554, 13.794, 26.794], [-1.144, 12.313, 24.385], [0.55, 9.81, 23.523], [2.244, 4.796, 25.294], [3.94, 7.306, 22.622], [2.251, 6.29, 21.106], [3.94, 5.808, 26.795], [2.23, 8.328, 21.124], [3.946, 8.784, 26.792], [2.246, 7.3, 24.384], [3.942, 4.797, 23.524], [2.249, 9.805, 25.292], [3.947, 12.311, 22.623], [2.257, 11.293, 21.114], [3.944, 10.816, 26.795], [2.25, 13.331, 21.118], [3.952, 13.792, 26.792], [2.251, 12.31, 24.384], [3.949, 9.806, 23.522], [0.286, 3.474, 17.573], [0.066, -0.109, 17.55], [-2.684, 5.619, 17.579], [-2.899, 2.046, 17.583], [-5.636, 7.77, 17.505], [-5.865, 4.197, 17.554], [-8.537, 9.911, 17.422], [-8.794, 6.339, 17.459], [-11.401, 12.056, 17.368], [-11.674, 8.483, 17.384], [-14.268, 14.199, 17.412], [-14.534, 10.617, 17.382], [-17.169, 16.34, 17.498], [-17.41, 12.765, 17.449], [-1.763, 3.734, 15.873], [1.407, 5.17, 15.864], [-4.7, 5.86, 15.836], [-1.536, 7.299, 15.868], [-7.623, 8.001, 15.739], [-4.461, 9.434, 15.792], [-10.523, 10.154, 15.66], [-7.38, 11.574, 15.694], [-13.425, 12.316, 15.66], [-10.272, 13.741, 15.643], [-16.32, 14.476, 15.733], [-13.17, 15.898, 15.686], [1.166, 1.596, 15.833], [-16.074, 18.054, 15.784], [-0.884, 1.859, 14.14], [-18.138, 18.32, 14.112], [-3.791, 3.969, 14.144], [-0.635, 5.419, 14.152], [-6.7, 6.093, 14.073], [-3.544, 7.532, 14.117], [-9.62, 8.244, 13.984], [-6.457, 9.668, 14.027], [-12.544, 10.425, 13.939], [-9.381, 11.836, 13.95], [-15.469, 12.601, 13.977], [-12.309, 14.016, 13.948], [-18.384, 14.755, 14.066], [-15.228, 16.185, 14.018], [0.243, 3.576, 10.439], [0.0, 0.0, 10.439], [-2.672, 5.721, 10.439], [-2.915, 2.145, 10.439], [-5.588, 7.866, 10.439], [-5.83, 4.291, 10.439], [-8.503, 10.012, 10.439], [-8.746, 6.436, 10.439], [-11.418, 12.157, 10.439], [-11.661, 8.582, 10.439], [-14.333, 14.303, 10.439], [-14.576, 10.727, 10.439], [-17.248, 16.448, 10.439], [-17.491, 12.872, 10.439], [-1.782, 3.814, 8.722], [1.377, 5.244, 8.722], [-4.697, 5.96, 8.722], [-1.539, 7.39, 8.722], [-7.612, 8.105, 8.722], [-4.454, 9.535, 8.722], [-10.527, 10.25, 8.722], [-7.369, 11.681, 8.722], [-13.442, 12.396, 8.722], [-10.284, 13.826, 8.722], [-16.358, 14.541, 8.722], [-13.199, 15.972, 8.722], [1.134, 1.669, 8.722], [-16.114, 18.117, 8.722], [-0.891, 1.907, 7.0], [-18.139, 18.355, 7.0], [-3.806, 4.052, 7.0], [-0.648, 5.483, 7.0], [-6.721, 6.198, 7.0], [-3.563, 7.628, 7.0], [-9.636, 8.343, 7.0], [-6.478, 9.774, 7.0], [-12.552, 10.489, 7.0], [-9.393, 11.919, 7.0], [-15.467, 12.634, 7.0], [-12.309, 14.064, 7.0], [-18.382, 14.78, 7.0], [-15.224, 16.21, 7.0]]}, "structure_after_dft": {"cell_A": [[3.401, 5.006, 0.0], [-20.406, 15.018, 0.0], [0.0, 0.0, 33.799]], "symbols": ["Ti", "Ti", "S", "S", "S", "S", "S", "S", "Ti", "Ti", "S", "S", "S", "S", "S", "S", "Ti", "Ti", "S", "S", "S", "S", "S", "S", "Ti", "Ti", "S", "S", "S", "S", "S", "S", "Ti", "Ti", "S", "S", "S", "S", "S", "S", "Ti", "Ti", "S", "S", "S", "S", "S", "S", "Ti", "Ti", "S", "S", "S", "S", "S", "S", "Ti", "Ti", "S", "S", "S", "S", "S", "S", "Ti", "Ti", "S", "S", "S", "S", "S", "S", "Te", "Te", "Te", "Te", "Te", "Te", "Te", "Te", "Te", "Te", "Te", "Te", "Te", "Te", "V", "V", "V", "V", "V", "V", "V", "V", "V", "V", "V", "V", "V", "V", "Te", "Te", "Te", "Te", "Te", "Te", "Te", "Te", "Te", "Te", "Te", "Te", "Te", "Te", "Te", "Te", "Te", "Te", "Te", "Te", "Te", "Te", "Te", "Te", "Te", "Te", "Te", "Te", "V", "V", "V", "V", "V", "V", "V", "V", "V", "V", "V", "V", "V", "V", "Te", "Te", "Te", "Te", "Te", "Te", "Te", "Te", "Te", "Te", "Te", "Te", "Te", "Te"], "positions_A": [[-14.76, 19.815, 25.177], [-13.068, 22.315, 22.515], [-14.784, 21.295, 21.035], [-13.057, 20.832, 26.676], [-14.762, 23.331, 21.0], [-13.056, 23.803, 26.683], [-14.761, 22.321, 24.29], [-13.062, 19.816, 23.405], [-11.356, 14.813, 25.17], [-9.657, 17.318, 22.51], [-11.365, 16.294, 21.027], [-9.653, 15.833, 26.667], [-11.371, 18.33, 21.016], [-9.654, 18.799, 26.673], [-11.358, 17.314, 24.28], [-9.655, 14.813, 23.399], [-11.358, 19.816, 25.175], [-9.666, 22.316, 22.515], [-11.37, 21.307, 20.989], [-9.655, 20.835, 26.672], [-11.369, 23.343, 21.025], [-9.656, 23.803, 26.675], [-11.364, 22.316, 24.284], [-9.66, 19.816, 23.4], [-7.951, 14.816, 25.168], [-6.248, 17.314, 22.506], [-7.957, 16.292, 21.015], [-6.254, 15.836, 26.672], [-7.95, 18.329, 20.987], [-6.251, 18.803, 26.669], [-7.952, 17.318, 24.276], [-6.244, 14.815, 23.401], [-4.548, 9.812, 25.178], [-2.838, 12.316, 22.519], [-4.528, 11.282, 21.04], [-2.85, 10.831, 26.682], [-4.538, 13.318, 20.991], [-2.849, 13.802, 26.679], [-4.545, 12.317, 24.287], [-2.843, 9.808, 23.412], [-4.548, 14.818, 25.177], [-2.839, 17.314, 22.516], [-4.539, 16.308, 20.988], [-2.848, 15.838, 26.677], [-4.535, 18.344, 21.043], [-2.852, 18.806, 26.672], [-4.549, 17.314, 24.28], [-2.846, 14.816, 23.406], [-1.148, 9.81, 25.187], [0.558, 12.306, 22.521], [-1.15, 11.294, 21.008], [0.552, 10.827, 26.689], [-1.129, 13.331, 21.022], [0.548, 13.801, 26.685], [-1.144, 12.311, 24.292], [0.551, 9.807, 23.415], [2.247, 4.798, 25.186], [3.94, 7.306, 22.523], [2.242, 6.288, 21.012], [3.952, 5.815, 26.682], [2.235, 8.324, 21.028], [3.948, 8.788, 26.688], [2.248, 7.301, 24.298], [3.94, 4.797, 23.41], [2.25, 9.807, 25.187], [3.95, 12.304, 22.529], [2.257, 11.288, 21.023], [3.952, 10.824, 26.687], [2.268, 13.324, 21.02], [3.949, 13.797, 26.688], [2.249, 12.311, 24.297], [3.948, 9.805, 23.414], [0.295, 3.459, 17.571], [0.075, -0.119, 17.547], [-2.677, 5.613, 17.58], [-2.89, 2.037, 17.584], [-5.627, 7.762, 17.513], [-5.858, 4.191, 17.557], [-8.525, 9.908, 17.428], [-8.784, 6.337, 17.467], [-11.398, 12.046, 17.375], [-11.666, 8.473, 17.39], [-14.268, 14.185, 17.413], [-14.532, 10.607, 17.384], [-17.166, 16.328, 17.498], [-17.412, 12.747, 17.451], [-1.756, 3.732, 15.862], [1.422, 5.162, 15.853], [-4.701, 5.858, 15.825], [-1.531, 7.3, 15.858], [-7.62, 8.004, 15.733], [-4.464, 9.431, 15.786], [-10.516, 10.147, 15.658], [-7.368, 11.577, 15.687], [-13.421, 12.309, 15.651], [-10.27, 13.731, 15.64], [-16.319, 14.461, 15.722], [-13.168, 15.886, 15.675], [1.183, 1.59, 15.814], [-16.07, 18.042, 15.77], [-0.878, 1.858, 14.136], [-18.133, 18.317, 14.102], [-3.783, 3.97, 14.142], [-0.627, 5.42, 14.152], [-6.693, 6.094, 14.076], [-3.537, 7.533, 14.117], [-9.61, 8.246, 13.986], [-6.448, 9.669, 14.028], [-12.537, 10.419, 13.948], [-9.373, 11.833, 13.959], [-15.467, 12.592, 13.978], [-12.304, 14.008, 13.952], [-18.38, 14.746, 14.06], [-15.226, 16.176, 14.016], [0.243, 3.576, 10.634], [0.0, 0.0, 10.634], [-2.672, 5.721, 10.634], [-2.915, 2.145, 10.634], [-5.588, 7.866, 10.634], [-5.83, 4.291, 10.634], [-8.503, 10.012, 10.634], [-8.746, 6.436, 10.634], [-11.418, 12.157, 10.634], [-11.661, 8.582, 10.634], [-14.333, 14.303, 10.634], [-14.576, 10.727, 10.634], [-17.248, 16.448, 10.634], [-17.491, 12.872, 10.634], [-1.782, 3.814, 8.928], [1.377, 5.244, 8.928], [-4.697, 5.96, 8.928], [-1.539, 7.39, 8.928], [-7.612, 8.105, 8.928], [-4.454, 9.535, 8.928], [-10.527, 10.25, 8.928], [-7.369, 11.681, 8.928], [-13.442, 12.396, 8.928], [-10.284, 13.826, 8.928], [-16.358, 14.541, 8.928], [-13.199, 15.972, 8.928], [1.134, 1.669, 8.928], [-16.114, 18.117, 8.928], [-0.891, 1.907, 7.196], [-18.139, 18.355, 7.196], [-3.806, 4.052, 7.196], [-0.648, 5.483, 7.196], [-6.721, 6.198, 7.196], [-3.563, 7.628, 7.196], [-9.636, 8.343, 7.196], [-6.478, 9.774, 7.196], [-12.552, 10.489, 7.196], [-9.393, 11.919, 7.196], [-15.467, 12.634, 7.196], [-12.309, 14.064, 7.196], [-18.382, 14.78, 7.196], [-15.224, 16.21, 7.196]]}}, {"contact_thickness": "2 layers", "contact_strains": [0.0369, -0.0184], "area_A2": 170.26, "weight": 0.493, "values": {"electron_barrier_eV": 0.397, "hole_barrier_eV": 0.719, "work_function_of_slab_underside_eV": 4.849, "vacuum_level_change_on_adding_sheet_eV": 0.25, "rigid_work_of_separation_J_per_m2": 0.3, "spacing_between_outer_planes_A": 3.535}, "largest_force_eV_per_A": 0.02, "structure_from_learned_potential": {"cell_A": [[3.401, 10.012, 0.0], [-13.604, 10.012, 0.0], [0.0, 0.0, 33.542]], "symbols": ["Ti", "Ti", "S", "S", "S", "S", "S", "S", "Ti", "Ti", "S", "S", "S", "S", "S", "S", "Ti", "Ti", "S", "S", "S", "S", "S", "S", "Ti", "Ti", "S", "S", "S", "S", "S", "S", "Ti", "Ti", "S", "S", "S", "S", "S", "S", "Ti", "Ti", "S", "S", "S", "S", "S", "S", "Ti", "Ti", "S", "S", "S", "S", "S", "S", "Ti", "Ti", "S", "S", "S", "S", "S", "S", "Ti", "Ti", "S", "S", "S", "S", "S", "S", "Ti", "Ti", "S", "S", "S", "S", "S", "S", "Te", "Te", "Te", "Te", "Te", "Te", "Te", "Te", "Te", "Te", "Te", "Te", "Te", "Te", "Te", "V", "V", "V", "V", "V", "V", "V", "V", "V", "V", "V", "V", "V", "V", "V", "Te", "Te", "Te", "Te", "Te", "Te", "Te", "Te", "Te", "Te", "Te", "Te", "Te", "Te", "Te", "Te", "Te", "Te", "Te", "Te", "Te", "Te", "Te", "Te", "Te", "Te", "Te", "Te", "Te", "Te", "V", "V", "V", "V", "V", "V", "V", "V", "V", "V", "V", "V", "V", "V", "V", "Te", "Te", "Te", "Te", "Te", "Te", "Te", "Te", "Te", "Te", "Te", "Te", "Te", "Te", "Te"], "positions_A": [[-13.152, 20.789, 25.043], [-11.467, 23.296, 22.366], [-13.18, 22.273, 20.879], [-11.453, 21.8, 26.542], [-13.169, 24.311, 20.854], [-11.452, 24.774, 26.536], [-13.159, 23.294, 24.131], [-11.452, 20.79, 23.273], [-13.152, 25.795, 25.039], [-11.442, 28.298, 22.368], [-13.141, 27.284, 20.855], [-11.454, 26.807, 26.54], [-13.126, 29.322, 20.863], [-11.451, 29.782, 26.54], [-13.145, 28.298, 24.127], [-11.452, 25.797, 23.268], [-9.752, 15.781, 25.035], [-8.039, 18.281, 22.364], [-9.723, 17.275, 20.838], [-8.053, 16.794, 26.536], [-9.747, 19.311, 20.892], [-8.047, 19.767, 26.532], [-9.742, 18.282, 24.127], [-8.051, 15.785, 23.266], [-9.749, 20.788, 25.038], [-8.068, 23.292, 22.36], [-9.772, 22.28, 20.849], [-8.052, 21.8, 26.537], [-9.781, 24.318, 20.868], [-8.051, 24.772, 26.533], [-9.758, 23.291, 24.125], [-8.051, 20.789, 23.265], [-9.752, 25.794, 25.038], [-8.041, 28.29, 22.37], [-9.74, 27.289, 20.839], [-8.052, 26.804, 26.539], [-9.729, 29.326, 20.893], [-8.046, 29.779, 26.537], [-9.744, 28.294, 24.13], [-8.052, 25.795, 23.267], [-6.351, 15.783, 25.035], [-4.637, 18.292, 22.359], [-6.311, 17.262, 20.859], [-4.653, 16.798, 26.536], [-6.354, 19.299, 20.853], [-4.649, 19.769, 26.532], [-6.34, 18.286, 24.122], [-4.648, 15.787, 23.267], [-6.35, 20.788, 25.032], [-4.666, 23.3, 22.362], [-6.352, 22.285, 20.844], [-4.655, 21.802, 26.534], [-6.395, 24.322, 20.868], [-4.651, 24.774, 26.533], [-6.36, 23.291, 24.122], [-4.649, 20.792, 23.262], [-2.951, 10.777, 25.041], [-1.262, 13.293, 22.372], [-2.965, 12.26, 20.894], [-1.254, 11.79, 26.542], [-2.973, 14.297, 20.844], [-1.25, 14.765, 26.538], [-2.958, 13.285, 24.131], [-1.248, 10.78, 23.275], [-2.949, 15.784, 25.037], [-1.237, 18.294, 22.362], [-2.92, 17.263, 20.868], [-1.252, 16.798, 26.538], [-2.938, 19.301, 20.84], [-1.251, 19.771, 26.536], [-2.941, 18.288, 24.122], [-1.247, 15.787, 23.268], [-2.951, 20.789, 25.034], [-1.262, 23.309, 22.369], [-2.948, 22.278, 20.875], [-1.256, 21.803, 26.537], [-2.991, 24.315, 20.851], [-1.25, 24.777, 26.536], [-2.959, 23.295, 24.125], [-1.247, 20.793, 23.268], [0.084, -0.031, 17.226], [-12.368, 13.309, 17.224], [-2.395, 2.629, 17.222], [-11.251, 16.644, 17.244], [-1.272, 5.966, 17.251], [-4.898, 5.304, 17.247], [-0.148, 9.309, 17.228], [-3.782, 8.64, 17.23], [-7.41, 7.973, 17.231], [-2.628, 11.971, 17.221], [-6.261, 11.305, 17.22], [-9.891, 10.645, 17.222], [-5.121, 14.644, 17.236], [-8.743, 13.975, 17.23], [-7.629, 17.316, 17.235], [-0.376, 1.975, 15.53], [0.754, 5.311, 15.546], [-2.872, 4.648, 15.548], [1.887, 8.639, 15.547], [-1.745, 7.97, 15.547], [-5.375, 7.305, 15.543], [-0.603, 11.315, 15.533], [-4.235, 10.644, 15.532], [-7.866, 9.978, 15.531], [-3.093, 13.99, 15.545], [-6.72, 13.32, 15.536], [-10.351, 12.653, 15.53], [-8.998, 6.64, 15.542], [-9.222, 15.986, 15.544], [-11.491, 9.312, 15.538], [1.423, 10.649, 13.849], [-0.845, 3.986, 13.852], [-1.069, 13.328, 13.854], [0.284, 7.316, 13.857], [-3.342, 6.648, 13.855], [-6.969, 5.98, 13.852], [-2.205, 9.98, 13.85], [-5.836, 9.313, 13.847], [-9.466, 8.647, 13.848], [-4.695, 12.658, 13.85], [-8.324, 11.99, 13.845], [-11.954, 11.32, 13.845], [-7.195, 15.327, 13.85], [-10.822, 14.664, 13.851], [-9.693, 17.994, 13.854], [0.0, 0.0, 10.387], [-12.47, 13.349, 10.387], [-2.494, 2.67, 10.387], [-11.337, 16.687, 10.387], [-1.36, 6.007, 10.387], [-4.988, 5.34, 10.387], [-0.227, 9.344, 10.387], [-3.854, 8.677, 10.387], [-7.482, 8.01, 10.387], [-2.721, 12.014, 10.387], [-6.349, 11.347, 10.387], [-9.976, 10.679, 10.387], [-5.215, 14.684, 10.387], [-8.843, 14.017, 10.387], [-7.709, 17.354, 10.387], [-0.454, 2.002, 8.698], [0.68, 5.34, 8.698], [-2.948, 4.672, 8.698], [1.814, 8.677, 8.698], [-1.814, 8.01, 8.698], [-5.442, 7.342, 8.698], [-0.68, 11.347, 8.698], [-4.308, 10.679, 8.698], [-7.936, 10.012, 8.698], [-3.174, 14.017, 8.698], [-6.802, 13.349, 8.698], [-10.43, 12.682, 8.698], [-9.07, 6.675, 8.698], [-9.296, 16.019, 8.698], [-11.564, 9.344, 8.698], [1.36, 10.679, 7.0], [-0.907, 4.005, 7.0], [-1.134, 13.349, 7.0], [0.227, 7.342, 7.0], [-3.401, 6.675, 7.0], [-7.029, 6.007, 7.0], [-2.267, 10.012, 7.0], [-5.895, 9.344, 7.0], [-9.523, 8.677, 7.0], [-4.762, 12.682, 7.0], [-8.389, 12.014, 7.0], [-12.017, 11.347, 7.0], [-7.256, 15.352, 7.0], [-10.883, 14.684, 7.0], [-9.75, 18.022, 7.0]]}, "structure_after_dft": {"cell_A": [[3.401, 10.012, 0.0], [-13.604, 10.012, 0.0], [0.0, 0.0, 33.542]], "symbols": ["Ti", "Ti", "S", "S", "S", "S", "S", "S", "Ti", "Ti", "S", "S", "S", "S", "S", "S", "Ti", "Ti", "S", "S", "S", "S", "S", "S", "Ti", "Ti", "S", "S", "S", "S", "S", "S", "Ti", "Ti", "S", "S", "S", "S", "S", "S", "Ti", "Ti", "S", "S", "S", "S", "S", "S", "Ti", "Ti", "S", "S", "S", "S", "S", "S", "Ti", "Ti", "S", "S", "S", "S", "S", "S", "Ti", "Ti", "S", "S", "S", "S", "S", "S", "Ti", "Ti", "S", "S", "S", "S", "S", "S", "Te", "Te", "Te", "Te", "Te", "Te", "Te", "Te", "Te", "Te", "Te", "Te", "Te", "Te", "Te", "V", "V", "V", "V", "V", "V", "V", "V", "V", "V", "V", "V", "V", "V", "V", "Te", "Te", "Te", "Te", "Te", "Te", "Te", "Te", "Te", "Te", "Te", "Te", "Te", "Te", "Te", "Te", "Te", "Te", "Te", "Te", "Te", "Te", "Te", "Te", "Te", "Te", "Te", "Te", "Te", "Te", "V", "V", "V", "V", "V", "V", "V", "V", "V", "V", "V", "V", "V", "V", "V", "Te", "Te", "Te", "Te", "Te", "Te", "Te", "Te", "Te", "Te", "Te", "Te", "Te", "Te", "Te"], "positions_A": [[-13.151, 20.791, 24.95], [-11.464, 23.289, 22.28], [-13.189, 22.265, 20.806], [-11.45, 21.809, 26.449], [-13.151, 24.301, 20.759], [-11.454, 24.779, 26.445], [-13.156, 23.296, 24.055], [-11.45, 20.788, 23.18], [-13.151, 25.798, 24.943], [-11.438, 28.293, 22.282], [-13.154, 27.28, 20.774], [-11.45, 26.815, 26.444], [-13.114, 29.317, 20.774], [-11.45, 29.785, 26.45], [-13.146, 28.3, 24.05], [-11.451, 25.795, 23.17], [-9.752, 15.784, 24.949], [-8.035, 18.273, 22.29], [-9.728, 17.276, 20.755], [-8.049, 16.803, 26.449], [-9.73, 19.312, 20.83], [-8.047, 19.773, 26.447], [-9.743, 18.28, 24.059], [-8.05, 15.782, 23.179], [-9.749, 20.791, 24.948], [-8.064, 23.282, 22.281], [-9.774, 22.279, 20.76], [-8.05, 21.808, 26.447], [-9.758, 24.316, 20.792], [-8.054, 24.778, 26.447], [-9.758, 23.29, 24.052], [-8.048, 20.787, 23.174], [-9.752, 25.796, 24.945], [-8.036, 28.28, 22.29], [-9.751, 27.292, 20.748], [-8.051, 26.813, 26.446], [-9.71, 29.327, 20.824], [-8.047, 29.785, 26.449], [-9.745, 28.293, 24.056], [-8.05, 25.792, 23.175], [-6.349, 15.786, 24.95], [-4.634, 18.289, 22.282], [-6.317, 17.259, 20.789], [-4.645, 16.805, 26.448], [-6.345, 19.295, 20.78], [-4.647, 19.773, 26.447], [-6.339, 18.287, 24.056], [-4.648, 15.786, 23.177], [-6.349, 20.79, 24.946], [-4.662, 23.294, 22.29], [-6.351, 22.286, 20.76], [-4.65, 21.808, 26.447], [-6.378, 24.322, 20.804], [-4.65, 24.779, 26.45], [-6.36, 23.289, 24.055], [-4.649, 20.79, 23.173], [-2.949, 10.779, 24.949], [-1.26, 13.292, 22.288], [-2.974, 12.248, 20.84], [-1.248, 11.797, 26.45], [-2.963, 14.282, 20.749], [-1.247, 14.77, 26.446], [-2.954, 13.288, 24.061], [-1.248, 10.778, 23.182], [-2.946, 15.787, 24.947], [-1.234, 18.294, 22.277], [-2.932, 17.256, 20.798], [-1.244, 16.806, 26.445], [-2.933, 19.292, 20.748], [-1.247, 19.773, 26.448], [-2.939, 18.291, 24.05], [-1.248, 15.787, 23.172], [-2.949, 20.791, 24.947], [-1.26, 23.307, 22.294], [-2.951, 22.273, 20.811], [-1.25, 21.809, 26.448], [-2.983, 24.309, 20.778], [-1.247, 24.781, 26.449], [-2.957, 23.296, 24.061], [-1.249, 20.791, 23.178], [0.094, -0.051, 17.24], [-12.36, 13.294, 17.24], [-2.381, 2.618, 17.234], [-11.249, 16.627, 17.265], [-1.272, 5.949, 17.269], [-4.891, 5.287, 17.265], [-0.138, 9.286, 17.241], [-3.776, 8.617, 17.247], [-7.404, 7.956, 17.258], [-2.61, 11.955, 17.233], [-6.248, 11.285, 17.236], [-9.882, 10.626, 17.24], [-5.106, 14.626, 17.255], [-8.733, 13.955, 17.248], [-7.623, 17.302, 17.262], [-0.362, 1.961, 15.533], [0.744, 5.306, 15.55], [-2.876, 4.642, 15.544], [1.889, 8.626, 15.547], [-1.754, 7.955, 15.549], [-5.391, 7.293, 15.548], [-0.583, 11.301, 15.537], [-4.225, 10.63, 15.539], [-7.868, 9.964, 15.538], [-3.082, 13.982, 15.544], [-6.707, 13.308, 15.542], [-10.343, 12.639, 15.536], [-9.006, 6.63, 15.553], [-9.225, 15.98, 15.556], [-11.491, 9.298, 15.54], [1.426, 10.643, 13.859], [-0.85, 3.98, 13.864], [-1.07, 13.321, 13.861], [0.277, 7.311, 13.867], [-3.356, 6.645, 13.864], [-6.981, 5.975, 13.864], [-2.206, 9.975, 13.865], [-5.842, 9.308, 13.864], [-9.471, 8.64, 13.861], [-4.693, 12.652, 13.864], [-8.323, 11.985, 13.861], [-11.952, 11.315, 13.856], [-7.202, 15.321, 13.869], [-10.827, 14.659, 13.87], [-9.696, 17.985, 13.865], [0.0, 0.0, 10.526], [-12.47, 13.349, 10.526], [-2.494, 2.67, 10.526], [-11.337, 16.687, 10.526], [-1.36, 6.007, 10.526], [-4.988, 5.34, 10.526], [-0.227, 9.344, 10.526], [-3.854, 8.677, 10.526], [-7.482, 8.01, 10.526], [-2.721, 12.014, 10.526], [-6.349, 11.347, 10.526], [-9.976, 10.679, 10.526], [-5.215, 14.684, 10.526], [-8.843, 14.017, 10.526], [-7.709, 17.354, 10.526], [-0.454, 2.002, 8.847], [0.68, 5.34, 8.847], [-2.948, 4.672, 8.847], [1.814, 8.677, 8.847], [-1.814, 8.01, 8.847], [-5.442, 7.342, 8.847], [-0.68, 11.347, 8.847], [-4.308, 10.679, 8.847], [-7.936, 10.012, 8.847], [-3.174, 14.017, 8.847], [-6.802, 13.349, 8.847], [-10.43, 12.682, 8.847], [-9.07, 6.675, 8.847], [-9.296, 16.019, 8.847], [-11.564, 9.344, 8.847], [1.36, 10.679, 7.138], [-0.907, 4.005, 7.138], [-1.134, 13.349, 7.138], [0.227, 7.342, 7.138], [-3.401, 6.675, 7.138], [-7.029, 6.007, 7.138], [-2.267, 10.012, 7.138], [-5.895, 9.344, 7.138], [-9.523, 8.677, 7.138], [-4.762, 12.682, 7.138], [-8.389, 12.014, 7.138], [-12.017, 11.347, 7.138], [-7.256, 15.352, 7.138], [-10.883, 14.684, 7.138], [-9.75, 18.022, 7.138]]}}], "notes_on_the_results": {"notes": ["in the first cell, the contact's top layer has distorted, by up to 0.11 Å, as in a charge density wave that fits this cell or by the sheet's pull, while the slab's bottom was held flat, so the barriers and the step in the vacuum level include any change that this makes in the contact", "in the slab's own method the sheet's conduction edge lies at +0.01 eV from the Fermi level, so with 0.1 eV of smearing electrons enter that band and hold the Fermi level there; the electron barrier uses HSE06's edge with its spin–orbit shift, which lies at +0.37 eV from that one"]}, "run_times": ["starting structure from the learned potential PET-MAD, 2 runs (156 to 170 atoms): 45 to 63 s each on 16 vCPUs (AMD EPYC).", "r²SCAN+rVV10 relaxation in our DFT code, 2 runs (156 to 170 atoms): 1,874 to 3,394 s each on 60 vCPUs (Intel Xeon).", "r²SCAN+rVV10 single point in our DFT code, 2 runs (156 to 170 atoms): 352 to 639 s each on 60 vCPUs (Intel Xeon).", "r²SCAN+rVV10 single points on the whole and its two parts in our DFT code, 2 runs (156 to 170 atoms): 397 to 533 s each on 60 vCPUs (Intel Xeon)."]}